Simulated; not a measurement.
{"formula": "MgCd3Te4", "space_group": "Amm2", "property": "point defect", "of": {"defect": "Cr on Mg's site"}, "method": {"name": "HSE06 supercell at one k-point, with the atoms held where r²SCAN+rVV10 left them after a search in PBEsol, and corrected for its size", "program": "VASP 6.6.1, with our DFT code for the band gap and the permittivities, and pydefect 0.10.1 for the correction", "known_error": "Twelve levels of V to Ni in five semiconductors, none an oxide or halide, lay 0.2 eV too near the valence band on average and up to 0.75."}, "notes": ["Charges from +4 to −2 were calculated, in a supercell of 48 atoms whose images lie 12.2 Å apart. There, at one mean-value k-point, away from Γ, VASP relaxed 36 defect structures with PBEsol, and then, with r²SCAN+rVV10, the best at each charge that the defect held. A relaxation stops, often at its first step in the second functional, once it is predicted to gain under 4 meV more in the first or 8 meV in the second, and that gain is counted. One that runs out of steps may have up to 50 meV left. The size correction (after Kumagai and Oba) uses a static permittivity of 9.5.", "Where Cr has a partly filled d or f shell, its levels are less sure, since its structures and spins are r²SCAN's, and a hybrid too can misplace such a shell.", "Only the nearest neighbours are listed, so longer bonds may be left out.", "The remaining notes are on the crystal's structure and ground state.", "The gap in r²SCAN+rVV10 is typically 20 to 30% too narrow, by our tests.", "With spin–orbit coupling a gap in r²SCAN+rVV10 is usually too narrow, so it needn't be nearer the real one than the gap without."], "caution": "Some of these results are doubtful; see the notes after them.", "values": {"host_band_gap_eV": 1.92, "stable_charges": [1, 0, -1], "transition_levels": [{"charges": "+1/0", "above_valence_band_eV": 0.03, "below_conduction_band_eV": 1.88}, {"charges": "0/-1", "above_valence_band_eV": 1.47, "below_conduction_band_eV": 0.45}]}, "structure": {"cell": {"a": 4.596, "b": 9.184, "c": 12.992}, "sites": [["Mg", "2a", 0, 0, 0], ["Cd", "2a", 0, 0, 0.498], ["Cd", "4e", 0.5, 0.2488, 0.249], ["Te", "2b", 0.5, 0, 0.1212], ["Te", "2b", 0.5, 0, 0.6239], ["Te", "4d", 0, 0.247, 0.8752]], "relaxed_in": "r²SCAN+rVV10", "starting_structure": "a calculated one, made by putting other elements into a structure from the Materials Project or the Crystallography Open Database and relaxing it with the learned potential PET-OMat"}, "ground_state": {"method": "r²SCAN+rVV10", "program": "our DFT code", "energy_above_hull_meV_per_atom": 2, "magnetic_order": "none"}, "notes_on_the_results": {"notes": ["VASP then ran HSE06 on four of the defect's structures and on the perfect cell, with the atoms held. Those are the states that were stable in r²SCAN or might become so, and the hybrid hasn't tested any other charge. The valence-band top is the perfect cell's highest level, moved by r²SCAN's step from its k-point to the true top, and the gap of 1.9 eV is HSE06's by our DFT code. These values leave out spin–orbit coupling, which narrows the ground state's gap by 0.25 eV.", "As the Fermi level rises through the gap, the defect's charge goes from +1 to 0, then −1. (+1/0) lies 0.03 eV above the valence-band top and 1.88 eV below the conduction-band bottom. (0/−1) lies 1.47 eV above the valence-band top and 0.45 eV below the conduction-band bottom.", "Counting from the valence-band top, the study from r²SCAN+rVV10's energies, in the same gap, has (+1/0) at 0.37 eV; (0/−1) at 1.39 eV.", "At a charge of +1, with three unpaired electrons and 85% of the atoms' spin on one Cr, it has 4 Te at 2.67 Å, where Mg had 4 Te at 2.79 Å. At a charge of 0, with four unpaired electrons and 95% of the atoms' spin on one Cr, it has 4 Te at 2.73 Å, where Mg had 4 Te at 2.79 Å. At a charge of −1, with five unpaired electrons and 94% of the atoms' spin on one Cr, it has 4 Te at 2.75 Å, where Mg had 4 Te at 2.79 Å.", "The level (+1/0) lies so near the valence-band top that the charge +1 may not be stable."]}, "run_times": {"this_property": ["Our DFT code, r²SCAN single point, 2 runs (8 atoms): 6 s (32 k-points) and 13 s (128 k-points) on 4 vCPUs (AMD EPYC).", "Our DFT code, r²SCAN single point with band energies, 3 runs (8 atoms): from 6 s (32 k-points, bands at 10 k-points) to 23 s (32 k-points, bands at 63 k-points) on 4 vCPUs, summing to 42 s.", "Our DFT code, HSE06 single point with band energies (8 atoms, 45 k-points, bands at 1 k-point): 48 s on 16 vCPUs (AMD EPYC).", "Our DFT code, r²SCAN DFPT Γ-point phonons, permittivity and Born charges with their ground state (8 atoms, 54 k-points, 250-point k-mesh for the density and further k-points of its own for the field's response): 3.9 min on 4 vCPUs (AMD EPYC 9R45).", "pydefect, finite-size charge corrections, 38 runs: 2 to 4 s each on 4 vCPUs, summing to 84 s.", "Its runs, timed or not, include those on the perfect crystal, and the semilocal search for the defect's structures."]}}